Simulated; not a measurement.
{"formula": "Ba2Au2Al", "space_group": "C2/m", "property": "relaxed structure and formation energy", "method": {"name": "r²SCAN", "program": "our DFT code", "known_error": "On alloys and other crystals with few anions or none in our tests, it missed measured formation enthalpies by 0.05 eV per atom and volumes by 1.5% on average. Its competing phases and elements may have used any of our builds. Put on one zero, their energies agreed within 0.13 meV per atom in nine of ten, but about one magnetic run in fifty ended in another state."}, "notes": ["A learned potential took the relaxation's first steps, and DFT finished it. No distortion of lower symmetry was looked for, except any that an order of spins or orbitals brings, so the crystal may be unstable against one.", "The values with spin–orbit coupling rest on a further run, with no atom moved. All the others leave it out. In our tests on six compounds, our DFT code and VASP differed by 0.01 eV per atom on average in the coupling's effect on the formation energy.", "The hull is built from a list of measured and predicted phases of these elements, in the same method. Most of those were relaxed by a learned potential and then loosely by DFT, which in a few left the potential's cell as it was.", "In our tests the cohesive energies of 22 transition metals missed by 0.4 eV per atom on average, and a compound carries its elements' errors in proportion.", "The states at the Fermi level are averaged over about 0.1 eV.", "A label such as Ba1 counts that element's sites, in the structure's order.", "The formation energy is relative to bcc Ba, fcc Au and fcc Al.", "Our list of phases has no other structure of this formula, so none was compared."], "values": {"formation_energy_eV_per_atom": -0.668, "energy_above_hull_meV_per_atom": 68, "cohesive_energy_eV_per_atom": 3.57, "band_gap_eV": 0.0, "states_at_fermi_level_per_eV_per_atom": 0.6, "unenhanced_sommerfeld_coefficient_mJ_per_K2_per_mol_of_atoms": 1.42, "density_g_per_cm3": 7.56, "volume_Å3_per_atom": 30.56, "magnetic_order": "none", "formation_energy_with_spin_orbit_eV_per_atom": -0.683, "band_gap_with_spin_orbit_eV": 0.0, "states_at_fermi_level_with_spin_orbit_per_eV_per_atom": 0.6, "dimensions_of_bonding": 3, "is_polar": false, "nearest_neighbours_Å": {"Au–Al": 2.56, "Ba–Au": 3.32}, "neighbours": {"Ba1": "7 Au at 3.35 to 3.92 Å, 4 Al (1 at 3.59, 2 at 3.62 and 1 at 3.78 Å) and 3 Ba (1 at 3.74 and 2 at 4.28 Å)", "Ba2": "6 Au (5 at 3.32 to 3.52 and 1 at 4.14 Å), 2 Al at 3.73 Å and 3 Ba (1 at 3.98 and 2 at 4.28 Å)", "Au1": "3 Al (2 at 2.56 and 1 at 2.64 Å) and 5 Ba (1 at 3.32, 2 at 3.46 and 2 at 3.68 Å)", "Au2": "1 Al at 2.80 Å, 1 Au at 3.22 Å and 7 Ba (6 at 3.34 to 3.52 and 1 at 4.14 Å)", "Al": "4 Au (2 at 2.56, 1 at 2.64 and 1 at 2.80 Å), 2 Al at 3.49 Å and 6 Ba at 3.59 to 3.78 Å"}, "lowest_mixture_of_other_formulas": [{"formula": "BaAuAl", "space_group": "P2_13", "share_of_atoms": 0.6, "formation_energy_eV_per_atom": -0.702, "structure_is_from": "OQMD"}, {"formula": "BaAu", "space_group": "Pnma", "share_of_atoms": 0.4, "formation_energy_eV_per_atom": -0.789, "structure_is_from": "the Materials Project"}], "energy_above_that_mixture_meV_per_atom": 68}, "structure": {"cell": {"a": 13.081, "b": 4.56, "c": 11.855, "beta": 120.17}, "sites": [["Ba", "4i", 0.0094, 0, 0.1626], ["Ba", "4i", 0.1756, 0, 0.6062], ["Au", "4i", 0.3238, 0, 0.9297], ["Au", "4i", 0.4935, 0, 0.3605], ["Al", "4i", 0.2792, 0, 0.124]], "relaxed_in": "r²SCAN", "before_relaxation": {"source": "a calculated one from the Alexandria database", "space_group": "C2/m", "cell": {"a": 13.049, "b": 4.57, "c": 12.037, "beta": 119.66}, "sites": [["Ba", "4i", 0.0093, 0, 0.1628], ["Ba", "4i", 0.1778, 0, 0.6061], ["Au", "4i", 0.3244, 0, 0.9305], ["Au", "4i", 0.495, 0, 0.3626], ["Al", "4i", 0.2822, 0, 0.1281]]}}, "notes_on_the_results": {"notes": ["No lower state came from starting with parallel or opposed spins."]}, "run_times": {"relaxation_and_ground_state": ["The learned potential PET-MAD, first guess at the structure, which DFT may not use (10 atoms): 15 s on 4 vCPUs (AMD EPYC).", "Our DFT code, r²SCAN single point, 3 runs (10 atoms): from 10 s (30 k-points, spin-polarised) to 13 s (108 k-points, light settings) on 4 vCPUs (AMD EPYC), summing to 34 s.", "Our DFT code, r²SCAN single point, 9 runs: from 9 s (10 atoms, 108 k-points, spin-polarised, light settings) to 29 s (20 atoms, 72 k-points, spin-polarised, light settings) on 16 vCPUs, summing to 2.5 min.", "Our DFT code, r²SCAN relaxation (10 atoms, 144 k-points, 6 steps): 26 s on 16 vCPUs (Intel Xeon).", "Our DFT code, r²SCAN single point with band energies (10 atoms, 160 k-points, bands at 238 k-points): 18 s on 16 vCPUs (Intel Xeon).", "Our DFT code, r²SCAN single point with density of states (10 atoms, 81 k-points, 648-point k-mesh for the density of states): 14 s on 16 vCPUs (AMD EPYC).", "Our DFT code, r²SCAN+SOC single point with density of states (10 atoms, 81 k-points, 648-point k-mesh for the density of states): 81 s on 16 vCPUs (Intel Xeon).", "Together these used 80 vCPU-minutes."]}}